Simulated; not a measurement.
{"series": "Ions by the loss of X from PX3, in the gas", "what_changes": "the ligand X", "about": "These values are gathered from the members' own records, and the series may have further members that aren't given here. A pair of members is compared in the methods that have both. The methods disagree on it if two put it in opposite orders, each by more than any stated margin, and it's otherwise too close to tell if one is within that margin. Signs are counted likewise. A percentage is null where the mean size is within the margin. Agreement between methods doesn't show that they're right.", "quantities": [{"quantity": "the threshold at 0 K of dissociative attachment, with the electron on what is lost, in eV"}, {"quantity": "the threshold at 0 K of dissociative ionisation, in eV", "methods_and_checks": ["A threshold is the least energy that an electron has to bring for the parts at rest, with no barrier or resonance calculated, and a negative one means that the step gives out energy. Single points in PySCF, in a triple-zeta basis with diffuse functions (quadruple zeta for CCSD(T)), on ωB97X-D3(BJ) structures, with a shared spin–orbit shift and, unless the value is vertical, zero-point energy. A member may never have been made. Each ion has the lowest form that any start reached. Other isomers weren't searched for, and may lie lower. The check that follows covers only the members that are marked as within it. On 16 measured thresholds of dissociative ionisation (of halomethanes, three hydrides and three carbonyls), ωB97M-V is off by a mean of 0.25 eV (2.1%), which passes the limit of 3% that was set beforehand, as do its trends."], "agreement": {"margin": 0.05, "all methods": {"on_each_pair's_order": {"agree": 179, "disagree": 4, "too_close_to_tell": 7}}, "PBE0-D3(BJ) against ωB97M-V": {"on_each_pair's_order": {"agree": 182, "disagree": 1, "too_close_to_tell": 7}, "mean_difference": 0.0295, "mean_absolute_difference_as_percent_of_the_mean_size": 0.8}, "r²SCAN-D4 against ωB97M-V": {"on_each_pair's_order": {"agree": 183, "disagree": 1, "too_close_to_tell": 6}, "mean_difference": -0.056, "mean_absolute_difference_as_percent_of_the_mean_size": 1.3}, "B2GP-PLYP-D3(BJ) against ωB97M-V": {"on_each_pair's_order": {"agree": 182, "disagree": 1, "too_close_to_tell": 7}, "mean_difference": -0.01, "mean_absolute_difference_as_percent_of_the_mean_size": 0.4}, "CCSD(T) against ωB97M-V": {"on_each_pair's_order": {"agree": 148, "disagree": 0, "too_close_to_tell": 5}, "mean_difference": 0.0744, "mean_absolute_difference_as_percent_of_the_mean_size": 0.8}}}, {"quantity": "the threshold at 0 K of dissociative attachment, with the electron on what remains, in eV"}]}